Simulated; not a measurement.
{"material": "amorphous Ge₄₇Si₁₃Sb₉Te₃₁", "nominal_atomic_percent": {"Ge": 47.0, "Sb": 9.0, "Si": 13.0, "Te": 31.0}, "how_its_cells_were_made": "A learned potential (a NEP) cooled 6 melts of about 100 atoms (starting temperature 1200 K) at 0.7 K/ps, under 0.3 GPa, and another, PET-MAD, annealed them. VASP, in r²SCAN+rVV10 without spin, then relaxed each glass's atoms and volume at 0 K. The melts were cooled under a load, which was chosen to bring six trial glasses near their measured densities. So fast a quench leaves more disorder than a real glass has, and the composition may really crystallise or unmix.", "cells": 6, "density": {"method": "The volume that VASP's r²SCAN+rVV10 gave after the learned potential's quench.", "known_error": "It was about 4% under the measured density in 32 chalcogenide glasses and films.", "g_per_cm3": 5.14}, "thermal_conductivity": {"method": "Calculated by the harmonic theory of Allen and Feldman, in r²SCAN+rVV10 without spin, by our plane-wave PAW DFT code. That relaxed each cell's atoms again at its volume, to 0.003 eV/Å, and found its force constants by perturbation theory, at 300 eV and Γ. They were interpolated to 4×4×4 wavevectors. The long-ranged forces of the Born charges are left out in every cell, where the filled and empty levels at that k-point, which may be a defect's, lie within 0.5 eV, and the levels there are smeared by 0.05 eV. A mode's diffusivity sums its couplings to the others by the heat flux, and we gave that sum's delta function a Gaussian's standard deviation of 0.4 to 0.46 meV, which is four spacings of the lower half of the modes. The modes have Bose–Einstein statistics, and the structure is frozen at every temperature. Anharmonicity, the long free paths of sound waves, any electrons' heat and a film's interfaces are left out.", "known_error": "It usually reads low, and it failed its check on changes. For about 35 chalcogenide glasses and films at room temperature, it gave a median of about 0.75 of the measured value, and 0.6 to 1.15 for eight in ten. Most bulk selenides read about 0.7, as did Ge₂Sb₂Te₅, the best-measured film, while one laboratory's films and two Te-rich glasses mostly read high. It followed the changes among bulk Ge–Ga–Se glasses, but among like tellurides it did worse than assuming none. Other temperatures are unchecked, and many such glasses soften or crystallise below 600 K.", "numerical_tests": "In tests on about ten chalcogenide cells, another k-point moved the value at 300 K by up to 4%, and the recommended 500 eV by about 1% at most. Leaving out the Born charges' forces lowered it by 2 to 6%. VASP's force constants, with our own sum, gave 7% more in one cell. Twice the atoms moved GeSe₂'s by −1 ± 3%.", "at_300_k_w_per_m_k": 0.175, "its_standard_error_over_the_cells": 0.004, "by_cell_at_300_k_w_per_m_k": {"1": 0.178, "2": 0.19, "3": 0.177, "4": 0.17, "5": 0.171, "6": 0.164}, "thermal_diffusivity_at_300_k_mm2_per_s": 0.128, "by_temperature_w_per_m_k": {"100 K": 0.157, "150 K": 0.168, "200 K": 0.172, "250 K": 0.174, "300 K": 0.175, "400 K": 0.176, "500 K": 0.177, "600 K": 0.177}}, "minimum_thermal_conductivity": {"method": "Cahill and Pohl's formula, for comparison, with the speeds of sound from Voigt's averages of VASP's r²SCAN+rVV10 elastic constants. For those a learned potential proposed how the ions follow a strain.", "known_error": "It reads high. For about 35 chalcogenides, the value at 300 K was a median 1.3 times the measured one, and 1.1 to 2.1 for eight in ten. Such cells' Young's moduli average about 14% under the measured ones, so the speeds are probably a little low.", "longitudinal_and_transverse_speeds_km_per_s": [3.15, 1.8], "at_300_k_w_per_m_k": 0.39, "at_high_temperature_w_per_m_k": 0.4}, "thermodynamics": {"method": "Our harmonic sums over the same r²SCAN+rVV10 modes of our DFT code, at constant volume.", "known_error": "They weren't checked against measurements. They leave out anharmonicity, expansion, the glass transition and the configurational entropy.", "heat_capacity_j_per_g_k": {"100 K": 0.191, "150 K": 0.228, "200 K": 0.248, "250 K": 0.259, "300 K": 0.265, "400 K": 0.273, "500 K": 0.276, "600 K": 0.278}, "vibrational_entropy_at_300_k_j_per_k_and_mole_of_atoms": 39.3, "zero_point_energy_mev_per_atom": 28.8}, "vibrations": {"method": "Our sums over the same harmonic r²SCAN+rVV10 modes and Allen–Feldman diffusivities of our DFT code, with the cells pooled. A participation ratio is 1 where all atoms share a mode's energy equally.", "known_error": "They weren't checked against measurements. In four cells of various glasses, VASP's wavenumbers agreed within about 5 cm⁻¹ (root mean square). So small a cell describes the lowest band poorly, and overstates a localised mode's participation ratio.", "columns": ["per cent of the modes", "their mean diffusivity in mm²/s", "per cent of the conductivity at 300 K", "their mean participation ratio at Γ"], "by_wavenumber_per_cm": {"0 to 50": [12.4, 0.343, 35.1, 0.31], "50 to 100": [29.6, 0.185, 45.1, 0.42], "100 to 150": [13.1, 0.101, 10.6, 0.29], "150 to 200": [14.7, 0.05, 5.8, 0.2], "200 to 250": [12.6, 0.027, 2.5, 0.14], "250 to 300": [6.5, 0.012, 0.5, 0.08], "300 to 350": [4.2, 0.006, 0.2, 0.03], "350 to 400": [4.9, 0.007, 0.2, 0.04], "400 to 450": [1.1, 0.001, 0.0, 0.03], "450 to 500": [1.0, 0.001, 0.0, 0.03]}}, "run_times": ["r²SCAN+rVV10 relaxation, perturbation theory and Allen–Feldman sums in our DFT code, 6 runs (97 to 103 atoms): 707 to 1,059 s each on 16 vCPUs (AMD EPYC)."]}